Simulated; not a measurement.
{"formula": "Sc4Ru2PdCu", "space_group": "R-3m", "property": "electric field gradients and quadrupole couplings", "method": {"name": "r²SCAN", "program": "our DFT code", "known_error": "In our tests on 74 crystals, 83 quadrupole couplings of various elements lay typically 10% from the measured ones, and within 25% four times in five, though small ones can be far off."}, "notes": ["The gradients are for atoms at rest. Vzz is the tensor's principal value of largest size. A coupling is the size of eQVzz/h, for the isotope's tabulated quadrupole moment Q (Stone, IAEA, INDC(NDS)-0833, 2021). A site's number counts its element's sites in the structure's order.", "The gradient at Pd is what is left of large parts that cancel. In our repeats of gradients over 0.3 × 10²¹ V/m² that passed our other checks, our DFT code's and VASP's sizes differed by over a quarter at 3 of 36 sites of Pd and 12 of 55 of Pt."], "caution": "Some of these results are doubtful; see the notes after them.", "structure": {"cell": {"a": 4.552, "c": 22.339}, "sites": [["Sc", "6c", 0, 0, 0.1258], ["Sc", "6c", 0, 0, 0.3759], ["Ru", "6c", 0, 0, 0.2495], ["Pd", "3a", 0, 0, 0], ["Cu", "3b", 0, 0, 0.5]], "relaxed_in": "r²SCAN", "starting_structure": "a calculated one from the Alexandria database"}, "values": {"sites": {"Sc1": {"Vzz_1e21_V_per_m2": -0.31, "asymmetry": 0.0, "isotope": "45Sc", "quadrupole_coupling_size_MHz": 1.65, "highest_NQR_line_MHz": 0.353}, "Sc2": {"Vzz_1e21_V_per_m2": 0.25, "asymmetry": 0.0, "isotope": "45Sc", "quadrupole_coupling_size_MHz": 1.35, "highest_NQR_line_MHz": 0.29}, "Ru": {"Vzz_1e21_V_per_m2": -0.42, "asymmetry": 0.0, "isotope": "101Ru", "quadrupole_coupling_size_MHz": 4.71, "highest_NQR_line_MHz": 1.41}, "Pd": {"Vzz_1e21_V_per_m2": -0.47, "asymmetry": 0.0, "isotope": "105Pd", "quadrupole_coupling_size_MHz": 7.53, "highest_NQR_line_MHz": 2.26}, "Cu": {"Vzz_1e21_V_per_m2": 0.12, "asymmetry": 0.0, "Vzz_axis": "along c (towards a neighbouring Sc)", "isotope": "63Cu", "quadrupole_coupling_size_MHz": 0.65, "highest_NQR_line_MHz": 0.325}}}, "ground_state": {"method": "r²SCAN", "program": "our DFT code", "energy_above_hull_meV_per_atom": 27, "magnetic_order": "none"}, "notes_on_the_results": {"notes": ["By Löwdin's projections, Cu's d orbitals hold 9.69 electrons, and dxy + dx²−y² − (dxz + dyz)/2 − dz² is 0.00, with z along the axis of Vzz. These counts move charge from anions to cations, so they compare only between sites with like neighbours, and to about 0.03 electron. A positive imbalance makes Vzz more positive, but uneven p orbitals, which aren't counted, often outweigh it.", "At Sc1, Sc2, Ru and Pd, a coarser mesh of k-points may change the gradient by up to a quarter, or by 0.04 × 10²¹ V/m² where it is small."]}, "run_times": {"this_property": ["Our DFT code, r²SCAN single point with electric field gradients (8 atoms, 2,916 k-points): 15 s on 16 vCPUs (AMD EPYC).", "Our DFT code, r²SCAN single point with electric field gradients (8 atoms, 1,372 k-points): 28 s on 4 vCPUs (AMD EPYC).", "Our DFT code, r²SCAN single point (8 atoms, 864 k-points): 29 s on 4 vCPUs (AMD EPYC).", "Together these used 7.8 vCPU-minutes."]}}